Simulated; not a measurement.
{"material": "amorphous Si₆₇Ba₃₃ oxide", "nominal_atomic_percent": {"Ba": 12.36, "O": 62.55, "Si": 25.09}, "how_its_cells_were_made": "The learned potential PET-MAD-S 1.6 cooled 6 melts of about 100 atoms (starting temperature 4000 to 4300 K) at 88 to 95 K/ps, with its pressure corrected to DFT's, to 45% of their starting temperature, and then to 300 K in a few ps. VASP, in r²SCAN+rVV10 without spin, then relaxed each glass's atoms and volume at 0 K. Springs kept the hot anions from pairing. So fast a quench leaves more disorder than a real glass has, and the composition may really crystallise or unmix.", "cell": "Number 3 of 6. One cell's values scatter about the glass's.", "atoms_in_the_cell": {"Ba": 12, "O": 62, "Si": 25}, "structure": {"method": "A learned potential's quench, last relaxed in r²SCAN+rVV10 by our DFT code.", "cubic_cell_side_angstrom": 11.398, "positions_angstrom": {"Ba": [[7.21, 2.49, 10.15], [5.74, 11.28, 5.6], [7.81, 7.12, 0.72], [8.98, 1.6, 6.71], [10.54, 9.9, 9.66], [7.25, 1.33, 2.42], [8.02, 7.01, 6.57], [5.14, 5.79, 9.63], [1.64, 1.46, 6.71], [0.79, 6.16, 11.4], [0.34, 4.96, 4.38], [10.95, 1.08, 2.54]], "O": [[9.15, 8.77, 2.7], [7.58, 9.71, 9.94], [7.71, 8.93, 4.93], [0.59, 0.99, 10.06], [3.07, 0.88, 3.05], [9.97, 4.34, 6.24], [10.84, 4.56, 1.87], [3.06, 4.79, 11.24], [7.87, 6.32, 9.39], [0.86, 4.58, 7.1], [2.73, 11.22, 9.69], [3.98, 10.2, 1.44], [3.23, 5.17, 6.39], [6.35, 9.35, 0.81], [4.24, 1.92, 6.54], [11.18, 0.68, 5.0], [2.97, 3.38, 8.29], [8.99, 2.72, 1.16], [8.96, 3.94, 8.61], [4.72, 1.32, 9.01], [11.18, 2.82, 8.34], [3.69, 8.82, 5.96], [4.81, 3.15, 1.04], [5.71, 4.79, 5.4], [5.1, 10.34, 10.16], [6.85, 0.43, 0.1], [6.74, 2.32, 4.91], [4.23, 10.37, 7.7], [1.83, 0.15, 0.84], [10.06, 7.99, 0.3], [1.92, 9.95, 2.96], [10.79, 11.04, 7.29], [1.58, 7.88, 4.57], [10.56, 5.66, 8.76], [5.2, 8.15, 2.72], [3.73, 8.05, 8.64], [11.06, 3.17, 10.99], [2.71, 7.4, 2.28], [6.21, 8.86, 7.72], [10.72, 10.39, 1.23], [5.59, 3.67, 8.34], [4.31, 3.05, 3.9], [9.45, 1.28, 9.65], [7.32, 11.27, 7.73], [1.28, 8.14, 9.83], [4.72, 5.73, 1.91], [10.34, 9.49, 4.96], [2.85, 2.15, 10.98], [1.69, 2.78, 4.4], [6.6, 4.86, 0.33], [6.44, 4.05, 2.95], [4.01, 6.44, 4.34], [8.83, 8.95, 7.87], [2.35, 5.94, 8.79], [1.54, 7.86, 7.16], [8.73, 11.23, 3.82], [0.23, 8.01, 2.3], [2.42, 3.22, 1.97], [5.84, 10.72, 3.14], [5.13, 6.96, 6.78], [1.37, 10.17, 5.83], [9.38, 5.05, 11.11]], "Si": [[5.8, 3.49, 4.4], [4.24, 11.17, 9.1], [4.18, 6.92, 2.82], [4.62, 8.65, 7.37], [2.34, 4.75, 7.68], [4.54, 5.87, 5.75], [2.15, 7.58, 8.65], [3.24, 3.4, 0.55], [5.37, 9.65, 2.11], [2.07, 8.72, 5.89], [4.47, 2.61, 7.95], [5.68, 4.45, 1.55], [7.53, 9.77, 8.25], [1.6, 8.37, 3.02], [10.01, 3.85, 0.71], [9.09, 5.31, 9.49], [2.03, 0.8, 10.76], [2.76, 11.02, 2.07], [8.87, 9.65, 4.13], [10.64, 4.31, 7.71], [2.88, 2.5, 3.38], [6.51, 10.4, 10.95], [10.37, 8.9, 1.59], [11.14, 10.66, 5.77], [10.79, 2.08, 9.78]]}}, "density": {"method": "The volume that VASP's r²SCAN+rVV10 gave after the learned potential's quench.", "known_error": "It was 4% from the measured density (root mean square) in 45 oxide glasses and dense films.", "g_per_cm3": 3.75}, "thermal_conductivity": {"method": "Calculated by the harmonic theory of Allen and Feldman, in r²SCAN+rVV10 without spin, by our plane-wave PAW DFT code. That relaxed the cell's atoms again at its volume, to 0.003 eV/Å, and found its force constants by perturbation theory, at 500 eV and Γ. They were interpolated to 4×4×4 wavevectors, with the long-ranged forces of the Born charges. A mode's diffusivity sums its couplings to the others by the heat flux, and we gave that sum's delta function a Gaussian's standard deviation of 1.3 meV, which is four spacings of the lower half of the modes. The modes have Bose–Einstein statistics, and the structure is frozen at every temperature. Anharmonicity, the long free paths of sound waves, any electrons' heat and a film's interfaces are left out.", "known_error": "It usually reads low, and it failed its check on films. For about 55 bulk oxide glasses at room temperature, it gave a median 0.8 of the measured value, and 0.65 to 1.1 for eight in ten. About a quarter of those were measured as diffusivities, which we multiplied by our own heat capacities. For 19 oxide and nitride films the median was 0.8 too, but that range was 0.5 to 1.6, and it predicted the changes between one laboratory's films no better than assuming none. In–Zn and In–Ga–Zn oxides read 0.45 to 0.75, and no oxide of Hf or Zr could be checked. Other temperatures are nearly unchecked, and the cold values can be much lower still, as Si₃N₄'s was at 100 K.", "at_300_k_w_per_m_k": 0.542, "along_x_y_and_z_at_300_k_w_per_m_k": [0.446, 0.609, 0.57], "by_temperature_w_per_m_k": {"100 K": 0.306, "150 K": 0.396, "200 K": 0.46, "250 K": 0.506, "300 K": 0.542, "400 K": 0.592, "500 K": 0.623, "600 K": 0.644}}, "dielectric_response": {"method": "Perturbation theory in r²SCAN+rVV10 by our DFT code, on a shifted 2×2×2 mesh, with the ions' part from the harmonic modes at Γ. One soft mode can dominate that part in a cell.", "known_error": "These weren't themselves checked against measurements. In 356 oxide cells both constants were a median 2% above those of a method in VASP, whose static constant erred by about 25% against measured oxides. That one was 1.6 to 1.8 times too high for five of nine films with much La or Zr, and only 0.4 to 0.6 of the four highest measured constants, those of Nb₂O₅, SrTa₂O₆, LaLuO₃ and a bismuth borate.", "electronic_dielectric_constant": 2.68, "static_dielectric_constant": 8.94, "mean_born_charges_e": {"Ba": 2.63, "O": -1.79, "Si": 3.17}}, "run_times": ["r²SCAN+rVV10 relaxation, perturbation theory with a field and Allen–Feldman sums in our DFT code (99 atoms): 538 s on 16 vCPUs (AMD EPYC)."]}